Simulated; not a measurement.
{"formula": "Na5Y4Si4O16F", "space_group": "I-4", "property": "lattice thermal conductivity", "of": {"temperature_K": 300}, "method": {"name": "the phonons' Boltzmann equation with three-phonon, four-phonon and isotope scattering, and wave-like tunnelling between branches, on forces from r²SCAN", "program": "The DFT code, and phono3py 4.13, with our own scripts for the force constants, the four-phonon rates and the isotopes' scattering", "known_error": "In our test of r²SCAN near 300 K on 44 crystals that are bonded in three dimensions, it lay typically 13% above single crystals' measured values and 50% above polycrystals', and one in ten was off by a factor of 2. Our first tests had four-phonon rates from the quartic constants alone. With this record's method, on r²SCAN's or r²SCAN+rVV10's forces from the DFT code, 68 crystals' conductivities near 300 K lay a median of 12% above their measured values, and missed them by a factor of 1.3 on average. Most of those have no molecular ion."}, "notes": ["The crystal is taken as perfectly ordered, and any mixing of its elements on one kind of site, as in a solid solution, would usually lower the conductivity, and greatly if their masses differ widely.", "The conductivity is a mean over directions, for the perfect lattice as it is at 0 K, whether or not that survives to this temperature.", "The force constants were fitted to the forces in 70 randomly displaced supercells, with Born charges found by perturbation theory with r²SCAN.", "The strongest bonds set the cubic forces' share, which says little of a loosely held atom.", "The carriers' medians are weighted by the heat that each mode carries, and that of the free path needn't be the product of the other two. These medians follow whichever modes still carry the heat, so more scattering can raise them.", "Branches are counted from the lowest at each wavevector.", "The phonons' mesh has 162 wavevectors, and a listed mode's share of the heat is that of all its equivalent wavevectors together. The modes nearest Γ also stand for the longer waves that the mesh misses, so their shares, and those of the lowest frequencies, depend on the mesh. The four-phonon rates are sampled at random, so the lifetime and share of a mode that is scattered mostly that way can be far off.", "Tunnelling between branches is in the conductivity, and is left out of the shares of the heat and of the medians.", "An element's sites are numbered in the order in which the structure lists them.", "Wavevectors q are in the reciprocal axes of the conventional cell.", "The remaining notes are on the crystal's structure and ground state.", "The gap in r²SCAN is typically 20 to 30% too narrow, by our tests."], "structure": {"cell": {"a": 11.556, "c": 5.401}, "sites": [["Na", "2a", 0, 0, 0], ["Na", "8g", 0.0891, 0.3946, 0.489], ["Y", "8g", 0.1154, 0.8177, 0.476], ["Si", "8g", 0.1037, 0.2471, 0.9887], ["O", "8g", 0.0338, 0.2076, 0.741], ["O", "8g", 0.0486, 0.1853, 0.2316], ["O", "8g", 0.1093, 0.3873, 0.0183], ["O", "8g", 0.2036, 0.7638, 0.0667], ["F", "2b", 0, 0, 0.5]], "relaxed_in": "r²SCAN", "starting_structure": "a calculated one from the Materials Project"}, "values": {"conductivity_W_per_m_K": 1.8, "conductivity_by_axis_W_per_m_K": {"a": 1.7, "b": 1.7, "c": 2.1}, "isotopically_pure_conductivity_W_per_m_K": 1.8, "conductivity_in_100_nm_grains_W_per_m_K": 1.6, "conductivity_by_axis_within_one_100_nm_grain_W_per_m_K": {"a": 1.5, "b": 1.5, "c": 1.9}, "frequency_below_which_heat_is_carried_in_100_nm_grains_cm-1": {"50%": 63, "90%": 273}, "percent_of_heat_by_the_lowest_three_branches_in_100_nm_grains": 67, "lattice_thermal_diffusivity_mm2_per_s": 0.71, "isochoric_heat_capacity_MJ_per_m3_K": 2.54, "heat_carriers": {"median_free_path_nm": null, "median_speed_km_per_s": 3.3, "median_lifetime_ps": null, "percent_of_heat_capacity_that_carries_half_the_heat": null}, "frequency_below_which_heat_is_carried_cm-1": {"50%": 61, "90%": 254}, "percent_of_heat_by_frequency_cm-1": {"0 to 50": 39, "50 to 100": 35, "100 to 150": 7, "150 to 200": 5, "200 to 250": 4, "250 to 300": 3, "300 to 350": 3, "over 350": 4}, "percent_of_heat_by_branch": {"1": 25, "2": 33, "3": 14, "4": 1, "5": 1, "6": 1, "7 to 90": 25}, "modes_that_carry_the_most_heat": [{"branch": 2, "at": "q = (1/3, 0, 0)", "equivalent_wavevectors": 4, "frequency_cm-1": 35, "speed_km_per_s": 3.4, "lifetime_ps": null, "percent_of_heat": null}, {"branch": 3, "at": "q = (1/3, 0, 0)", "equivalent_wavevectors": 4, "frequency_cm-1": 63, "speed_km_per_s": 6.1, "lifetime_ps": null, "percent_of_heat": null}, {"branch": 2, "at": "q = (1/3, 0, 1/9)", "equivalent_wavevectors": 8, "frequency_cm-1": 46, "speed_km_per_s": 3.6, "lifetime_ps": null, "percent_of_heat": null}, {"branch": 1, "at": "q = (1/3, 0, 1/9)", "equivalent_wavevectors": 8, "frequency_cm-1": 41, "speed_km_per_s": 3.4, "lifetime_ps": null, "percent_of_heat": null}, {"branch": 1, "at": "q = (1/3, 0, 0)", "equivalent_wavevectors": 4, "frequency_cm-1": 34, "speed_km_per_s": 3.5, "lifetime_ps": null, "percent_of_heat": null}, {"branch": 2, "at": "q = (1/3, 1/3, 1/9)", "equivalent_wavevectors": 8, "frequency_cm-1": 58, "speed_km_per_s": 3.4, "lifetime_ps": null, "percent_of_heat": null}, {"branch": 1, "at": "q = (0, 0, 1/9)", "equivalent_wavevectors": 2, "frequency_cm-1": 26, "speed_km_per_s": 3.7, "lifetime_ps": null, "percent_of_heat": null}, {"branch": 2, "at": "q = (0, 0, 1/9)", "equivalent_wavevectors": 2, "frequency_cm-1": 26, "speed_km_per_s": 3.7, "lifetime_ps": null, "percent_of_heat": null}], "heat_capacity_weighted_anharmonic_linewidth_percent_of_frequency": 3.1, "cubic_forces_at_classical_thermal_displacements_percent_of_harmonic": 14, "four_phonon_percent_of_heat_carrying_phonons_scattering": 19, "tunnelling_percent_of_conductivity": 35}, "ground_state": {"method": "r²SCAN", "program": "dft", "energy_above_hull_meV_per_atom": 3, "magnetic_order": "none"}, "notes_on_the_results": {"notes": ["The isotopes' scattering is by Tamura's formula, with each atom's density of modes from our own sum over 11,111 wavevectors, in place of phono3py's widths.", "The four-phonon rates are our own sum of the golden rule. Beside the quartic constants, their amplitude has the cubic ones in second order, which cancel much of the quartic term where stiff bonds swing.", "Resonances, which the three-phonon rates already count, are subtracted from the four-phonon ones, and a rate that then falls below zero is set to zero.", "The conductivity along a and b may not be converged, since the mesh of phonons has no more wavevectors along a and b than the coarser one that checks it.", "In a piezoelectric crystal single modes' lifetimes are sensitive to the dynamical quadrupoles, which are left out. So the listed modes have no lifetimes or shares of the heat, and only the speed is given for the carriers.", "The conductivity would be 23% higher without four-phonon scattering, and unchanged in the relaxation-time approximation.", "Our own correction for the longest sound waves, which phono3py's mesh samples poorly, gives 13% of the conductivity.", "The grains' walls are taken to scatter every phonon. The conductivity in grains includes 0.64 W/(m K) of tunnelling, which was calculated again with the walls' scattering added to the modes' widths. The values by axis within one grain include tunnelling.", "Tunnelling isn't calculated again for the mean values without four-phonon scattering and with one isotope of each element, but is held at 0.64 W/(m K).", "By the fitted force constants, the lowest optical mode at Γ is 88 cm⁻¹, moving the atoms mostly along c, with 77% of its kinetic energy on Na (51% on Na1 and 26% on Na2); and the lowest mode of the waves that double the cell, at q = (1/2, 1/2, 0), is 60 cm⁻¹, moving the atoms mostly perpendicular to c, with 41% of its kinetic energy on Y, 31% on O (11% on O1), 12% on Na and 11% on Si. A mode can be low because its atoms are heavy, so these shares needn't show which atom is held most loosely.", "A separate calculation of its harmonic spectrum, by frozen waves, found no imaginary mode at its own wavevectors."]}, "run_times": {"this_property": ["Drawing of randomly displaced supercells: 3 s on 4 vCPUs (AMD EPYC).", "r²SCAN single point, 74 runs: from 9 s (90 atoms, 6 k-points) to 48 s (150 atoms, 2×2×2 k-mesh) on 16 vCPUs (AMD EPYC), summing to 24 min.", "r²SCAN DFPT permittivity and Born charges with their ground state (30 atoms, 24 k-points, further k-points of its own for the field's response): 19 s on 16 vCPUs (AMD EPYC).", "phono3py and our own script, phonon Boltzmann transport with three-phonon scattering and randomly sampled four-phonon processes, after a fit of force constants to given forces (30 atoms, 162 three-phonon q-points): 13 min on 16 vCPUs (AMD EPYC).", "Together these used 10 vCPU-hours."]}}